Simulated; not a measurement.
{"formula": "PdCu2", "space_group": "I4/mmm", "property": "plasma frequency and Fermi velocity", "method": {"name": "r²SCAN", "program": "The DFT code and BoltzTraP2 26.3.1", "known_error": "In our tests on 28 metals, its plasma frequencies missed the measured ones by 13% in the median and were mostly too high, most of all in the magnets Fe and FeSn, at 1.7 and 2.6 times the measured."}, "notes": ["BoltzTraP2 interpolated the bands from 525 irreducible k-points. The sums over the Fermi surface are at 300 K, without spin–orbit coupling. The plasma frequency is Drude's, unscreened. All electrons are taken to have one mean free path λ, which isn't calculated. Correlations that make electrons heavier are left out."], "values": {"plasma_frequency_eV": 6.7, "rms_fermi_velocity_1e5_m_per_s": 9.1, "resistivity_times_mean_free_path_1e-16_ohm_m2": 10.0, "lowest_plasma_frequency_eV": 6.42, "highest_plasma_frequency_eV": 7.23, "resistivity_times_mean_free_path_along_best_axis_1e-16_ohm_m2": 9.02, "resistivity_times_mean_free_path_along_worst_axis_1e-16_ohm_m2": 10.7}, "structure": {"cell": {"a": 2.932, "c": 8.812}, "sites": [["Pd", "2a", 0, 0, 0], ["Cu", "4e", 0, 0, 0.324]], "relaxed_in": "r²SCAN", "starting_structure": "a calculated one, made by putting other elements into a structure from the Materials Project or the Crystallography Open Database and relaxing it with the learned potential PET-OMat"}, "ground_state": {"method": "r²SCAN", "program": "dft", "energy_above_hull_meV_per_atom": 14, "magnetic_order": "none"}, "notes_on_the_results": {"notes": ["The plasma frequency is 6.42 eV in the ab plane and 7.23 along c, with a root mean square of 6.70. On their own k-mesh, these sums have 0.26 states per eV and atom at the Fermi level.", "The resistivity times λ is 10.7 × 10⁻¹⁶ Ω m² in the ab plane and 9.02 along c, with a harmonic mean of 10.0.", "The remaining notes are on the crystal's structure and ground state.", "Another structure of this formula, one from Alexandria in space group C2/m, lies 8 meV per atom below the crystal."]}, "run_times": {"this_property": ["r²SCAN single point with band energies, 3 runs (3 atoms, 1,125 k-points): from 4 s (bands at 180 k-points) to 6 s (bands at 320 k-points) on 4 vCPUs (AMD EPYC), summing to 15 s.", "BoltzTraP2, band interpolation and Boltzmann transport, 2 runs (3 atoms, 3 bands): 7 s (180 irreducible k-points) and 8 s (525 irreducible k-points) on 4 vCPUs (Intel Xeon).", "Together these used 2.0 vCPU-minutes."]}}